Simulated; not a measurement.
{"material": "amorphous B₀.₇Y₀.₃O₁.₅ on 4H-SiC", "family": "amorphous insulators on GaN and silicon carbide", "design": {"channel": "4H-SiC", "host": "B", "guest": "Y", "share": 0.3, "nitrogen": 0}, "what": "one periodic stack of amorphous B₀.₇Y₀.₃O₁.₅ and 4H-SiC(0001), with two interfaces", "formula": "Y13B31C120H24O78Si120", "method": "Quenched from the melt with the learned potential PET-MAD, and partly relaxed in r²SCAN with the channel's inner planes held. The barriers use this stack's line-up, HSE06 edges for the channel, and dielectric-dependent PBE0 edges for the vibrating glass. The channel is two mirrored halves, whose backs are capped with hydrogen and face each other across a gap.", "check_against_measurements": {"summary": "Barriers for holes were compared with 18 photoemission values from three groups, mostly of simple oxides on GaN. A change of insulator within one group's values was 0.63 eV off, against 1.03 eV for predicting no change, but among the metal oxides alone it was hardly better than predicting no change. Barriers for electrons failed the same check (1.6 eV off, no better than no change), and oxynitrides, the interface's own dipole and the other properties are unchecked.", "properties": {"barrier for holes": {"bar": "missed, with an error in a change of 0.63 eV, where 0.5 was allowed and predicting no change gives 1.03", "least_change_taken_as_resolved": "0.65 eV"}}, "failed": {"barrier for electrons": "an error in a change of 1.63 eV, against a bar of 0.50 and 1.60 for predicting no change"}}, "known_limit": "Against 12 measured cases on GaN and SiC, ten of this method's conduction edges were within about 0.8 eV, as often high as low. MgO's was about 3 eV too low, and that of an oxide of Al and Ti 1.5 eV too high. So a change in the barrier for electrons between insulators was no better than predicting none.", "caveats": ["By our own rule, a cell is partly crystallised if its cations' strongest Bragg peak is over half a perfect crystal's. Glassy ones have 0.15 to 0.4 of it, and some lie between.", "The hybrid's gaps of these glasses can miss those of real films by about 2 eV either way. Silica's is 9.9 eV against a measured 8.9 (Afanas'ev and Stesmans, 2000), and MgO's barriers on GaN are 2.3 eV for holes and 0.1 for electrons, against a measured 1.2 and 2.8 (Supardan and colleagues, 2019)."], "quench_ps": 13.8, "partly_crystallised": false, "strongest_bragg_peak_of_the_cations": 0.132, "barriers_ev": {"electrons": 2.591, "holes": 2.373}, "r2scan_gap_at_one_k_point_ev": 2.913, "largest_force_left_ev_angstrom": 0.067, "structure_from_learned_potential": {"lattice_angstrom": [[9.228, 5.328, 0.0], [-9.228, 5.328, 0.0], [0.0, 0.0, 45.84]], "sites_fractional": [["Si", 0.0065, 0.505, 0.5974], ["Si", 0.1617, 0.8403, 0.5993], ["Si", 0.9958, 0.0056, 0.5963], ["Si", 0.1726, 0.3377, 0.5971], ["Si", 0.3302, 0.67, 0.5955], ["Si", 0.3313, 0.1694, 0.5965], ["Si", 0.4947, 0.4987, 0.5982], ["Si", 0.6618, 0.8325, 0.5986], ["Si", 0.4983, 0.0064, 0.598], ["Si", 0.6675, 0.3337, 0.6], ["Si", 0.8265, 0.6631, 0.6008], ["Si", 0.8348, 0.1664, 0.5974], ["C", 0.1652, 0.6737, 0.584], ["C", 0.3296, 0.0009, 0.584], ["C", 0.1648, 0.1694, 0.5829], ["C", 0.3334, 0.5043, 0.583], ["C", 0.4977, 0.8365, 0.5845], ["C", 0.5024, 0.3361, 0.5843], ["C", 0.6629, 0.6654, 0.5852], ["C", 0.8277, 0.9988, 0.5832], ["C", 0.669, 0.1697, 0.5847], ["C", 0.8358, 0.5009, 0.5859], ["C", 0.9938, 0.8345, 0.5856], ["C", 0.0029, 0.3361, 0.5848], ["Si", 0.1661, 0.6684, 0.5427], ["Si", 0.3322, 0.9996, 0.543], ["Si", 0.1663, 0.1672, 0.5424], ["Si", 0.3337, 0.5006, 0.5423], ["Si", 0.4999, 0.834, 0.543], ["Si", 0.5011, 0.3341, 0.5432], ["Si", 0.6661, 0.6662, 0.5436], ["Si", 0.8318, 0.9993, 0.5425], ["Si", 0.667, 0.1674, 0.5433], ["Si", 0.8335, 0.5001, 0.5437], ["Si", 0.9987, 0.8332, 0.5436], ["Si", 0.0004, 0.3337, 0.543], ["C", 0.1667, 0.5, 0.5293], ["C", 0.3333, 0.8333, 0.5293], ["C", 0.1667, 1.0, 0.5293], ["C", 0.3333, 0.3333, 0.5293], ["C", 0.5, 0.6667, 0.5293], ["C", 0.5, 0.1667, 0.5293], ["C", 0.6667, 0.5, 0.5293], ["C", 0.8333, 0.8333, 0.5293], ["C", 0.6667, 1.0, 0.5293], ["C", 0.8333, 0.3333, 0.5293], ["C", 0.0, 0.6667, 0.5293], ["C", 0.0, 0.1667, 0.5293], ["Si", 0.1667, 0.5, 0.488], ["Si", 0.3333, 0.8333, 0.488], ["Si", 0.1667, 1.0, 0.488], ["Si", 0.3333, 0.3333, 0.488], ["Si", 0.5, 0.6667, 0.488], ["Si", 0.5, 0.1667, 0.488], ["Si", 0.6667, 0.5, 0.488], ["Si", 0.8333, 0.8333, 0.488], ["Si", 0.6667, 1.0, 0.488], ["Si", 0.8333, 0.3333, 0.488], ["Si", 0.0, 0.6667, 0.488], ["Si", 0.0, 0.1667, 0.488], ["C", 0.1667, 0.6667, 0.4742], ["C", 0.3333, 0.0, 0.4742], ["C", 0.1667, 0.1667, 0.4742], ["C", 0.3333, 0.5, 0.4742], ["C", 0.5, 0.8333, 0.4742], ["C", 0.5, 0.3333, 0.4742], ["C", 0.6667, 0.6667, 0.4742], ["C", 0.8333, 0.0, 0.4742], ["C", 0.6667, 0.1667, 0.4742], ["C", 0.8333, 0.5, 0.4742], ["C", 0.0, 0.8333, 0.4742], ["C", 0.0, 0.3333, 0.4742], ["Si", 0.1667, 0.6667, 0.433], ["Si", 0.3333, 0.0, 0.433], ["Si", 0.1667, 0.1667, 0.433], ["Si", 0.3333, 0.5, 0.433], ["Si", 0.5, 0.8333, 0.433], ["Si", 0.5, 0.3333, 0.433], ["Si", 0.6667, 0.6667, 0.433], ["Si", 0.8333, 0.0, 0.433], ["Si", 0.6667, 0.1667, 0.433], ["Si", 0.8333, 0.5, 0.433], ["Si", 0.0, 0.8333, 0.433], ["Si", 0.0, 0.3333, 0.433], ["C", 1.0, 0.5, 0.4194], ["C", 0.1667, 0.8333, 0.4194], ["C", 0.0, 0.0, 0.4194], ["C", 0.1667, 0.3333, 0.4194], ["C", 0.3333, 0.6667, 0.4194], ["C", 0.3333, 0.1667, 0.4194], ["C", 0.5, 0.5, 0.4194], ["C", 0.6667, 0.8333, 0.4194], ["C", 0.5, 1.0, 0.4194], ["C", 0.6667, 0.3333, 0.4194], ["C", 0.8333, 0.6667, 0.4194], ["C", 0.8333, 0.1667, 0.4194], ["Si", 1.0, 0.5, 0.3781], ["Si", 0.1667, 0.8333, 0.3781], ["Si", 0.0, 0.0, 0.3781], ["Si", 0.1667, 0.3333, 0.3781], ["Si", 0.3333, 0.6667, 0.3781], ["Si", 0.3333, 0.1667, 0.3781], ["Si", 0.5, 0.5, 0.3781], ["Si", 0.6667, 0.8333, 0.3781], ["Si", 0.5, 1.0, 0.3781], ["Si", 0.6667, 0.3333, 0.3781], ["Si", 0.8333, 0.6667, 0.3781], ["Si", 0.8333, 0.1667, 0.3781], ["C", 0.1667, 0.6667, 0.3644], ["C", 0.3333, 0.0, 0.3644], ["C", 0.1667, 0.1667, 0.3644], ["C", 0.3333, 0.5, 0.3644], ["C", 0.5, 0.8333, 0.3644], ["C", 0.5, 0.3333, 0.3644], ["C", 0.6667, 0.6667, 0.3644], ["C", 0.8333, 0.0, 0.3644], ["C", 0.6667, 0.1667, 0.3644], ["C", 0.8333, 0.5, 0.3644], ["C", 0.0, 0.8333, 0.3644], ["C", 0.0, 0.3333, 0.3644], ["H", 0.1667, 0.6667, 0.341], ["H", 0.3333, 0.0, 0.341], ["H", 0.1667, 0.1667, 0.341], ["H", 0.3333, 0.5, 0.341], ["H", 0.5, 0.8333, 0.341], ["H", 0.5, 0.3333, 0.341], ["H", 0.6667, 0.6667, 0.341], ["H", 0.8333, 0.0, 0.341], ["H", 0.6667, 0.1667, 0.341], ["H", 0.8333, 0.5, 0.341], ["H", 0.0, 0.8333, 0.341], ["H", 0.0, 0.3333, 0.341], ["Si", 0.0014, 0.498, 0.0002], ["Si", 0.1636, 0.8359, 0.0007], ["Si", 0.9993, 0.0055, 0.0021], ["Si", 0.165, 0.3389, 0.0003], ["Si", 0.3336, 0.6731, 0.0009], ["Si", 0.3291, 0.1667, 0.999], ["Si", 0.5021, 0.5051, 0.9979], ["Si", 0.6684, 0.8345, 0.0019], ["Si", 0.4958, 0.9967, 0.0004], ["Si", 0.6628, 0.3297, 0.9978], ["Si", 0.8422, 0.6743, 0.9993], ["Si", 0.835, 0.1637, 0.0011], ["C", 0.1647, 0.6681, 0.0137], ["C", 0.3325, 0.0008, 0.0137], ["C", 0.1665, 0.1726, 0.0139], ["C", 0.3346, 0.5045, 0.0126], ["C", 0.5011, 0.8346, 0.0148], ["C", 0.4995, 0.3355, 0.0121], ["C", 0.6704, 0.6676, 0.0129], ["C", 0.8317, 0.9993, 0.0156], ["C", 0.6659, 0.1653, 0.0122], ["C", 0.8327, 0.4997, 0.0114], ["C", 0.0017, 0.8394, 0.0149], ["C", 0.9979, 0.3328, 0.0149], ["Si", 0.1662, 0.6668, 0.055], ["Si", 0.3331, 0.0002, 0.0548], ["Si", 0.167, 0.1681, 0.055], ["Si", 0.3338, 0.5006, 0.0545], ["Si", 0.5002, 0.8336, 0.0555], ["Si", 0.5, 0.334, 0.054], ["Si", 0.6674, 0.6663, 0.0546], ["Si", 0.833, 0.9998, 0.0559], ["Si", 0.6664, 0.1666, 0.0544], ["Si", 0.8327, 0.4996, 0.054], ["Si", 0.0003, 0.8344, 0.0555], ["Si", 0.9996, 0.3331, 0.0554], ["C", 0.1667, 0.5, 0.0685], ["C", 0.3333, 0.8333, 0.0685], ["C", 0.1667, 1.0, 0.0685], ["C", 0.3333, 0.3333, 0.0685], ["C", 0.5, 0.6667, 0.0685], ["C", 0.5, 0.1667, 0.0685], ["C", 0.6667, 0.5, 0.0685], ["C", 0.8333, 0.8333, 0.0685], ["C", 0.6667, 1.0, 0.0685], ["C", 0.8333, 0.3333, 0.0685], ["C", 0.0, 0.6667, 0.0685], ["C", 0.0, 0.1667, 0.0685], ["Si", 0.1667, 0.5, 0.1099], ["Si", 0.3333, 0.8333, 0.1099], ["Si", 0.1667, 1.0, 0.1099], ["Si", 0.3333, 0.3333, 0.1099], ["Si", 0.5, 0.6667, 0.1099], ["Si", 0.5, 0.1667, 0.1099], ["Si", 0.6667, 0.5, 0.1099], ["Si", 0.8333, 0.8333, 0.1099], ["Si", 0.6667, 1.0, 0.1099], ["Si", 0.8333, 0.3333, 0.1099], ["Si", 0.0, 0.6667, 0.1099], ["Si", 0.0, 0.1667, 0.1099], ["C", 0.1667, 0.6667, 0.1236], ["C", 0.3333, 0.0, 0.1236], ["C", 0.1667, 0.1667, 0.1236], ["C", 0.3333, 0.5, 0.1236], ["C", 0.5, 0.8333, 0.1236], ["C", 0.5, 0.3333, 0.1236], ["C", 0.6667, 0.6667, 0.1236], ["C", 0.8333, 0.0, 0.1236], ["C", 0.6667, 0.1667, 0.1236], ["C", 0.8333, 0.5, 0.1236], ["C", 0.0, 0.8333, 0.1236], ["C", 0.0, 0.3333, 0.1236], ["Si", 0.1667, 0.6667, 0.1648], ["Si", 0.3333, 0.0, 0.1648], ["Si", 0.1667, 0.1667, 0.1648], ["Si", 0.3333, 0.5, 0.1648], ["Si", 0.5, 0.8333, 0.1648], ["Si", 0.5, 0.3333, 0.1648], ["Si", 0.6667, 0.6667, 0.1648], ["Si", 0.8333, 0.0, 0.1648], ["Si", 0.6667, 0.1667, 0.1648], ["Si", 0.8333, 0.5, 0.1648], ["Si", 0.0, 0.8333, 0.1648], ["Si", 0.0, 0.3333, 0.1648], ["C", 1.0, 0.5, 0.1784], ["C", 0.1667, 0.8333, 0.1784], ["C", 0.0, 0.0, 0.1784], ["C", 0.1667, 0.3333, 0.1784], ["C", 0.3333, 0.6667, 0.1784], ["C", 0.3333, 0.1667, 0.1784], ["C", 0.5, 0.5, 0.1784], ["C", 0.6667, 0.8333, 0.1784], ["C", 0.5, 1.0, 0.1784], ["C", 0.6667, 0.3333, 0.1784], ["C", 0.8333, 0.6667, 0.1784], ["C", 0.8333, 0.1667, 0.1784], ["Si", 1.0, 0.5, 0.2197], ["Si", 0.1667, 0.8333, 0.2197], ["Si", 0.0, 0.0, 0.2197], ["Si", 0.1667, 0.3333, 0.2197], ["Si", 0.3333, 0.6667, 0.2197], ["Si", 0.3333, 0.1667, 0.2197], ["Si", 0.5, 0.5, 0.2197], ["Si", 0.6667, 0.8333, 0.2197], ["Si", 0.5, 1.0, 0.2197], ["Si", 0.6667, 0.3333, 0.2197], ["Si", 0.8333, 0.6667, 0.2197], ["Si", 0.8333, 0.1667, 0.2197], ["C", 0.1667, 0.6667, 0.2335], ["C", 0.3333, 0.0, 0.2335], ["C", 0.1667, 0.1667, 0.2335], ["C", 0.3333, 0.5, 0.2335], ["C", 0.5, 0.8333, 0.2335], ["C", 0.5, 0.3333, 0.2335], ["C", 0.6667, 0.6667, 0.2335], ["C", 0.8333, 0.0, 0.2335], ["C", 0.6667, 0.1667, 0.2335], ["C", 0.8333, 0.5, 0.2335], ["C", 0.0, 0.8333, 0.2335], ["C", 0.0, 0.3333, 0.2335], ["H", 0.1667, 0.6667, 0.2568], ["H", 0.3333, 0.0, 0.2568], ["H", 0.1667, 0.1667, 0.2568], ["H", 0.3333, 0.5, 0.2568], ["H", 0.5, 0.8333, 0.2568], ["H", 0.5, 0.3333, 0.2568], ["H", 0.6667, 0.6667, 0.2568], ["H", 0.8333, 0.0, 0.2568], ["H", 0.6667, 0.1667, 0.2568], ["H", 0.8333, 0.5, 0.2568], ["H", 0.0, 0.8333, 0.2568], ["H", 0.0, 0.3333, 0.2568], ["B", 0.9789, 0.2357, 0.9082], ["Y", 0.9676, 0.5688, 0.8256], ["O", 0.9524, 0.2225, 0.8787], ["O", 0.9829, 0.8013, 0.7458], ["B", 0.8633, 0.2734, 0.866], ["B", 0.939, 0.1089, 0.6462], ["O", 0.5912, 0.0699, 0.753], ["O", 0.4696, 0.7318, 0.8043], ["O", 0.2749, 0.4914, 0.8636], ["B", 0.3362, 0.1346, 0.7357], ["O", 0.0263, 0.839, 0.9227], ["B", 0.6049, 0.3511, 0.939], ["O", 0.6711, 0.4947, 0.934], ["O", 0.0249, 0.3658, 0.9219], ["O", 0.1969, 0.6291, 0.8348], ["O", 0.0775, 0.0254, 0.8389], ["O", 0.2676, 0.8034, 0.6938], ["O", 0.3447, 0.7043, 0.9651], ["B", 0.3275, 0.3872, 0.6482], ["O", 0.489, 0.262, 0.9207], ["B", 0.9125, 0.1783, 0.6979], ["O", 0.5809, 0.4019, 0.7959], ["O", 0.7771, 0.5847, 0.7305], ["O", 0.2561, 0.2003, 0.7302], ["O", 0.917, 0.1194, 0.7241], ["O", 0.6715, 0.329, 0.6357], ["O", 0.5133, 0.8238, 0.9281], ["O", 0.4597, 0.0411, 0.6914], ["O", 0.1994, 0.5684, 0.6766], ["B", 0.0078, 0.7862, 0.9492], ["O", 0.198, 0.3533, 0.633], ["O", 0.807, 0.6433, 0.6357], ["O", 0.043, 0.5169, 0.6345], ["O", 0.4055, 0.3006, 0.8339], ["O", 0.2188, 0.6096, 0.7278], ["B", 0.6066, 0.1804, 0.8512], ["O", 0.6432, 0.2976, 0.9624], ["O", 0.4506, 0.4624, 0.9118], ["O", 0.8698, 0.2734, 0.6918], ["O", 0.631, 0.2999, 0.836], ["Y", 0.3139, 0.4347, 0.724], ["O", 0.7152, 0.1733, 0.866], ["Y", 0.8547, 0.4429, 0.6708], ["B", 0.2146, 0.5136, 0.8391], ["O", 0.2712, 0.9886, 0.7277], ["O", 0.5437, 0.5372, 0.7161], ["B", 0.7514, 0.6848, 0.8526], ["O", 0.9599, 0.1157, 0.9229], ["O", 0.6734, 0.843, 0.9661], ["Y", 0.0534, 0.9971, 0.713], ["O", 0.6335, 0.695, 0.9235], ["Y", 0.4666, 0.2194, 0.6659], ["B", 0.4267, 0.9485, 0.8741], ["B", 0.3062, 0.7016, 0.751], ["O", 0.4967, 0.0201, 0.6328], ["O", 0.8111, 0.8189, 0.7173], ["B", 0.5706, 0.5439, 0.9342], ["O", 0.1706, 0.4026, 0.8183], ["O", 0.2257, 0.9998, 0.6776], ["O", 0.9814, 0.8458, 0.6729], ["O", 0.4372, 0.8329, 0.8648], ["B", 0.1017, 0.9282, 0.8301], ["O", 0.5013, 0.5242, 0.9629], ["O", 0.9222, 0.4046, 0.8555], ["B", 0.1124, 0.8927, 0.6605], ["O", 0.861, 0.1646, 0.6332], ["O", 0.6359, 0.6849, 0.8579], ["Y", 0.7336, 0.7493, 0.67], ["Y", 0.3575, 0.8348, 0.8164], ["O", 0.8802, 0.7038, 0.9646], ["O", 0.368, 0.9604, 0.8985], ["O", 0.8658, 0.6831, 0.8478], ["O", 0.4634, 0.4806, 0.6341], ["O", 0.9882, 0.0192, 0.9664], ["B", 0.8511, 0.736, 0.7329], ["B", 0.5316, 0.3321, 0.822], ["O", 0.4698, 0.0564, 0.8508], ["Y", 0.0016, 0.5977, 0.7513], ["B", 0.6136, 0.7884, 0.94], ["B", 0.5364, 0.7559, 0.7784], ["O", 0.3094, 0.1516, 0.9648], ["O", 0.147, 0.3527, 0.9645], ["B", 0.181, 0.5764, 0.6476], ["O", 0.7078, 0.3228, 0.764], ["O", 0.9625, 0.1178, 0.6757], ["B", 0.3114, 0.9554, 0.6993], ["O", 0.1437, 0.8324, 0.9649], ["O", 0.1369, 0.8373, 0.8213], ["Y", 0.4665, 0.8623, 0.665], ["O", 0.1473, 0.8417, 0.6354], ["O", 0.4768, 0.9658, 0.9644], ["O", 0.0192, 0.6012, 0.7019], ["O", 0.3087, 0.6618, 0.6321], ["B", 0.0627, 0.4004, 0.9506], ["O", 0.4444, 0.7201, 0.7518], ["O", 0.0386, 0.4714, 0.7864], ["B", 0.4054, 0.3178, 0.9086], ["B", 0.7067, 0.4249, 0.7823], ["Y", 0.6857, 0.944, 0.7346], ["B", 0.6485, 0.5043, 0.7137], ["B", 0.5881, 0.1921, 0.7541], ["O", 0.2778, 0.2202, 0.8963], ["B", 0.1693, 0.65, 0.6999], ["O", 0.213, 0.411, 0.7666], ["O", 0.6509, 0.8295, 0.634], ["O", 0.325, 0.1777, 0.6309], ["Y", 0.466, 0.6657, 0.8853], ["Y", 0.2107, 0.2586, 0.852], ["O", 0.6545, 0.4155, 0.6926], ["B", 0.9348, 0.0952, 0.9522], ["O", 0.8561, 0.1509, 0.9656], ["O", 0.8349, 0.5473, 0.7874], ["O", 0.4722, 0.2127, 0.7465], ["O", 0.0162, 0.484, 0.9645], ["B", 0.4382, 0.8346, 0.9524], ["O", 0.6191, 0.8532, 0.691], ["O", 0.6772, 0.8236, 0.7726], ["O", 0.2478, 0.7532, 0.77], ["B", 0.1389, 0.4278, 0.788], ["O", 0.989, 0.0299, 0.6317], ["O", 0.3283, 0.3512, 0.6761], ["Y", 0.2465, 0.0247, 0.9252]]}, "structure_after_r2scan": {"lattice_angstrom": [[9.228, 5.328, 0.0], [-9.228, 5.328, 0.0], [0.0, 0.0, 45.84]], "sites_fractional": [["Si", 0.0067, 0.5034, 0.5972], ["Si", 0.1653, 0.8381, 0.5985], ["Si", 0.9964, 0.0016, 0.5956], ["Si", 0.1729, 0.3354, 0.5973], ["Si", 0.3307, 0.6673, 0.5953], ["Si", 0.3329, 0.1674, 0.5974], ["Si", 0.4949, 0.4966, 0.5986], ["Si", 0.6631, 0.8324, 0.5978], ["Si", 0.4998, 0.0047, 0.5982], ["Si", 0.6713, 0.3332, 0.6], ["Si", 0.828, 0.6633, 0.5999], ["Si", 0.8369, 0.1658, 0.597], ["C", 0.1662, 0.6714, 0.5837], ["C", 0.3321, 0.0005, 0.5839], ["C", 0.1659, 0.1672, 0.5834], ["C", 0.3337, 0.5021, 0.5831], ["C", 0.4978, 0.835, 0.5845], ["C", 0.5037, 0.3346, 0.5848], ["C", 0.6629, 0.6645, 0.585], ["C", 0.8295, 0.9983, 0.5828], ["C", 0.6702, 0.1679, 0.5847], ["C", 0.8368, 0.5007, 0.5857], ["C", 0.9966, 0.8329, 0.5851], ["C", 0.0037, 0.3349, 0.5846], ["Si", 0.1663, 0.6679, 0.5426], ["Si", 0.3329, 0.9998, 0.543], ["Si", 0.1667, 0.1669, 0.5426], ["Si", 0.3337, 0.5001, 0.5424], ["Si", 0.4997, 0.8338, 0.543], ["Si", 0.5014, 0.3338, 0.5435], ["Si", 0.6657, 0.6657, 0.5435], ["Si", 0.832, 0.9993, 0.5423], ["Si", 0.6672, 0.1669, 0.5433], ["Si", 0.8337, 0.4999, 0.5437], ["Si", 0.9992, 0.8329, 0.5434], ["Si", 0.0007, 0.3335, 0.543], ["C", 0.1667, 0.5, 0.5293], ["C", 0.3333, 0.8333, 0.5293], ["C", 0.1667, 1.0, 0.5293], ["C", 0.3333, 0.3333, 0.5293], ["C", 0.5, 0.6667, 0.5293], ["C", 0.5, 0.1667, 0.5293], ["C", 0.6667, 0.5, 0.5293], ["C", 0.8333, 0.8333, 0.5293], ["C", 0.6667, 1.0, 0.5293], ["C", 0.8333, 0.3333, 0.5293], ["C", 0.0, 0.6667, 0.5293], ["C", 0.0, 0.1667, 0.5293], ["Si", 0.1667, 0.5, 0.488], ["Si", 0.3333, 0.8333, 0.488], ["Si", 0.1667, 1.0, 0.488], ["Si", 0.3333, 0.3333, 0.488], ["Si", 0.5, 0.6667, 0.488], ["Si", 0.5, 0.1667, 0.488], ["Si", 0.6667, 0.5, 0.488], ["Si", 0.8333, 0.8333, 0.488], ["Si", 0.6667, 1.0, 0.488], ["Si", 0.8333, 0.3333, 0.488], ["Si", 0.0, 0.6667, 0.488], ["Si", 0.0, 0.1667, 0.488], ["C", 0.1667, 0.6667, 0.4742], ["C", 0.3333, 0.0, 0.4742], ["C", 0.1667, 0.1667, 0.4742], ["C", 0.3333, 0.5, 0.4742], ["C", 0.5, 0.8333, 0.4742], ["C", 0.5, 0.3333, 0.4742], ["C", 0.6667, 0.6667, 0.4742], ["C", 0.8333, 0.0, 0.4742], ["C", 0.6667, 0.1667, 0.4742], ["C", 0.8333, 0.5, 0.4742], ["C", 0.0, 0.8333, 0.4742], ["C", 0.0, 0.3333, 0.4742], ["Si", 0.1667, 0.6667, 0.433], ["Si", 0.3333, 0.0, 0.433], ["Si", 0.1667, 0.1667, 0.433], ["Si", 0.3333, 0.5, 0.433], ["Si", 0.5, 0.8333, 0.433], ["Si", 0.5, 0.3333, 0.433], ["Si", 0.6667, 0.6667, 0.433], ["Si", 0.8333, 0.0, 0.433], ["Si", 0.6667, 0.1667, 0.433], ["Si", 0.8333, 0.5, 0.433], ["Si", 0.0, 0.8333, 0.433], ["Si", 0.0, 0.3333, 0.433], ["C", 1.0, 0.5, 0.4194], ["C", 0.1667, 0.8333, 0.4194], ["C", 0.0, 0.0, 0.4194], ["C", 0.1667, 0.3333, 0.4194], ["C", 0.3333, 0.6667, 0.4194], ["C", 0.3333, 0.1667, 0.4194], ["C", 0.5, 0.5, 0.4194], ["C", 0.6667, 0.8333, 0.4194], ["C", 0.5, 1.0, 0.4194], ["C", 0.6667, 0.3333, 0.4194], ["C", 0.8333, 0.6667, 0.4194], ["C", 0.8333, 0.1667, 0.4194], ["Si", 1.0, 0.5, 0.3781], ["Si", 0.1667, 0.8333, 0.3781], ["Si", 0.0, 0.0, 0.3781], ["Si", 0.1667, 0.3333, 0.3781], ["Si", 0.3333, 0.6667, 0.3781], ["Si", 0.3333, 0.1667, 0.3781], ["Si", 0.5, 0.5, 0.3781], ["Si", 0.6667, 0.8333, 0.3781], ["Si", 0.5, 1.0, 0.3781], ["Si", 0.6667, 0.3333, 0.3781], ["Si", 0.8333, 0.6667, 0.3781], ["Si", 0.8333, 0.1667, 0.3781], ["C", 0.1667, 0.6667, 0.3644], ["C", 0.3333, 0.0, 0.3644], ["C", 0.1667, 0.1667, 0.3644], ["C", 0.3333, 0.5, 0.3644], ["C", 0.5, 0.8333, 0.3644], ["C", 0.5, 0.3333, 0.3644], ["C", 0.6667, 0.6667, 0.3644], ["C", 0.8333, 0.0, 0.3644], ["C", 0.6667, 0.1667, 0.3644], ["C", 0.8333, 0.5, 0.3644], ["C", 0.0, 0.8333, 0.3644], ["C", 0.0, 0.3333, 0.3644], ["H", 0.1667, 0.6667, 0.341], ["H", 0.3333, 0.0, 0.341], ["H", 0.1667, 0.1667, 0.341], ["H", 0.3333, 0.5, 0.341], ["H", 0.5, 0.8333, 0.341], ["H", 0.5, 0.3333, 0.341], ["H", 0.6667, 0.6667, 0.341], ["H", 0.8333, 0.0, 0.341], ["H", 0.6667, 0.1667, 0.341], ["H", 0.8333, 0.5, 0.341], ["H", 0.0, 0.8333, 0.341], ["H", 0.0, 0.3333, 0.341], ["Si", 0.001, 0.4944, 0.9997], ["Si", 0.1634, 0.8326, 0.0009], ["Si", 0.9991, 0.0019, 0.0024], ["Si", 0.165, 0.3356, 0.0003], ["Si", 0.3332, 0.6695, 0.0008], ["Si", 0.3292, 0.1638, 0.9987], ["Si", 0.5017, 0.5011, 0.9984], ["Si", 0.6683, 0.8313, 0.0017], ["Si", 0.4954, 0.9936, 1.0], ["Si", 0.6633, 0.3263, 0.9983], ["Si", 0.8418, 0.6712, 0.9992], ["Si", 0.835, 0.1607, 0.0011], ["C", 0.1643, 0.6648, 0.0135], ["C", 0.3325, 0.9983, 0.0135], ["C", 0.1669, 0.1697, 0.0138], ["C", 0.3345, 0.5016, 0.0127], ["C", 0.5011, 0.832, 0.0145], ["C", 0.4996, 0.3323, 0.0121], ["C", 0.6701, 0.6648, 0.0129], ["C", 0.8311, 0.9962, 0.0156], ["C", 0.6658, 0.1618, 0.0123], ["C", 0.833, 0.4971, 0.0113], ["C", 0.0014, 0.8362, 0.015], ["C", 0.9979, 0.3302, 0.0148], ["Si", 0.166, 0.6661, 0.0549], ["Si", 0.3331, 0.9997, 0.0547], ["Si", 0.1671, 0.1677, 0.0549], ["Si", 0.3336, 0.5001, 0.0545], ["Si", 0.5002, 0.8332, 0.0553], ["Si", 0.4999, 0.3333, 0.054], ["Si", 0.6675, 0.6659, 0.0545], ["Si", 0.8327, 0.9992, 0.0559], ["Si", 0.6663, 0.1655, 0.0544], ["Si", 0.8329, 0.4992, 0.054], ["Si", 0.0001, 0.8339, 0.0555], ["Si", 0.9995, 0.3327, 0.0553], ["C", 0.1667, 0.5, 0.0685], ["C", 0.3333, 0.8333, 0.0685], ["C", 0.1667, 1.0, 0.0685], ["C", 0.3333, 0.3333, 0.0685], ["C", 0.5, 0.6667, 0.0685], ["C", 0.5, 0.1667, 0.0685], ["C", 0.6667, 0.5, 0.0685], ["C", 0.8333, 0.8333, 0.0685], ["C", 0.6667, 1.0, 0.0685], ["C", 0.8333, 0.3333, 0.0685], ["C", 0.0, 0.6667, 0.0685], ["C", 0.0, 0.1667, 0.0685], ["Si", 0.1667, 0.5, 0.1099], ["Si", 0.3333, 0.8333, 0.1099], ["Si", 0.1667, 1.0, 0.1099], ["Si", 0.3333, 0.3333, 0.1099], ["Si", 0.5, 0.6667, 0.1099], ["Si", 0.5, 0.1667, 0.1099], ["Si", 0.6667, 0.5, 0.1099], ["Si", 0.8333, 0.8333, 0.1099], ["Si", 0.6667, 1.0, 0.1099], ["Si", 0.8333, 0.3333, 0.1099], ["Si", 0.0, 0.6667, 0.1099], ["Si", 0.0, 0.1667, 0.1099], ["C", 0.1667, 0.6667, 0.1236], ["C", 0.3333, 0.0, 0.1236], ["C", 0.1667, 0.1667, 0.1236], ["C", 0.3333, 0.5, 0.1236], ["C", 0.5, 0.8333, 0.1236], ["C", 0.5, 0.3333, 0.1236], ["C", 0.6667, 0.6667, 0.1236], ["C", 0.8333, 0.0, 0.1236], ["C", 0.6667, 0.1667, 0.1236], ["C", 0.8333, 0.5, 0.1236], ["C", 0.0, 0.8333, 0.1236], ["C", 0.0, 0.3333, 0.1236], ["Si", 0.1667, 0.6667, 0.1648], ["Si", 0.3333, 0.0, 0.1648], ["Si", 0.1667, 0.1667, 0.1648], ["Si", 0.3333, 0.5, 0.1648], ["Si", 0.5, 0.8333, 0.1648], ["Si", 0.5, 0.3333, 0.1648], ["Si", 0.6667, 0.6667, 0.1648], ["Si", 0.8333, 0.0, 0.1648], ["Si", 0.6667, 0.1667, 0.1648], ["Si", 0.8333, 0.5, 0.1648], ["Si", 0.0, 0.8333, 0.1648], ["Si", 0.0, 0.3333, 0.1648], ["C", 1.0, 0.5, 0.1784], ["C", 0.1667, 0.8333, 0.1784], ["C", 0.0, 0.0, 0.1784], ["C", 0.1667, 0.3333, 0.1784], ["C", 0.3333, 0.6667, 0.1784], ["C", 0.3333, 0.1667, 0.1784], ["C", 0.5, 0.5, 0.1784], ["C", 0.6667, 0.8333, 0.1784], ["C", 0.5, 1.0, 0.1784], ["C", 0.6667, 0.3333, 0.1784], ["C", 0.8333, 0.6667, 0.1784], ["C", 0.8333, 0.1667, 0.1784], ["Si", 1.0, 0.5, 0.2197], ["Si", 0.1667, 0.8333, 0.2197], ["Si", 0.0, 0.0, 0.2197], ["Si", 0.1667, 0.3333, 0.2197], ["Si", 0.3333, 0.6667, 0.2197], ["Si", 0.3333, 0.1667, 0.2197], ["Si", 0.5, 0.5, 0.2197], ["Si", 0.6667, 0.8333, 0.2197], ["Si", 0.5, 1.0, 0.2197], ["Si", 0.6667, 0.3333, 0.2197], ["Si", 0.8333, 0.6667, 0.2197], ["Si", 0.8333, 0.1667, 0.2197], ["C", 0.1667, 0.6667, 0.2335], ["C", 0.3333, 0.0, 0.2335], ["C", 0.1667, 0.1667, 0.2335], ["C", 0.3333, 0.5, 0.2335], ["C", 0.5, 0.8333, 0.2335], ["C", 0.5, 0.3333, 0.2335], ["C", 0.6667, 0.6667, 0.2335], ["C", 0.8333, 0.0, 0.2335], ["C", 0.6667, 0.1667, 0.2335], ["C", 0.8333, 0.5, 0.2335], ["C", 0.0, 0.8333, 0.2335], ["C", 0.0, 0.3333, 0.2335], ["H", 0.1667, 0.6667, 0.2568], ["H", 0.3333, 0.0, 0.2568], ["H", 0.1667, 0.1667, 0.2568], ["H", 0.3333, 0.5, 0.2568], ["H", 0.5, 0.8333, 0.2568], ["H", 0.5, 0.3333, 0.2568], ["H", 0.6667, 0.6667, 0.2568], ["H", 0.8333, 0.0, 0.2568], ["H", 0.6667, 0.1667, 0.2568], ["H", 0.8333, 0.5, 0.2568], ["H", 0.0, 0.8333, 0.2568], ["H", 0.0, 0.3333, 0.2568], ["B", 0.9814, 0.225, 0.9082], ["Y", 0.9707, 0.5407, 0.8254], ["O", 0.9559, 0.2053, 0.8787], ["O", 0.9913, 0.7695, 0.7454], ["B", 0.8611, 0.2465, 0.8656], ["B", 0.9287, 0.0922, 0.6457], ["O", 0.6143, 0.0411, 0.7561], ["O", 0.4753, 0.6992, 0.805], ["O", 0.2862, 0.4622, 0.862], ["B", 0.3485, 0.0975, 0.7385], ["O", 0.0293, 0.8332, 0.9224], ["B", 0.6095, 0.3423, 0.9395], ["O", 0.6719, 0.4859, 0.9349], ["O", 0.0261, 0.356, 0.9214], ["O", 0.1986, 0.5934, 0.8338], ["O", 0.0824, 0.994, 0.838], ["O", 0.2815, 0.7802, 0.6924], ["O", 0.3445, 0.6988, 0.965], ["B", 0.328, 0.3824, 0.6489], ["O", 0.4975, 0.251, 0.9206], ["B", 0.9156, 0.1471, 0.6999], ["O", 0.5901, 0.3802, 0.7954], ["O", 0.793, 0.553, 0.7286], ["O", 0.2722, 0.1662, 0.732], ["O", 0.9329, 0.0876, 0.7248], ["O", 0.6835, 0.3266, 0.6356], ["O", 0.5133, 0.8152, 0.928], ["O", 0.4787, 0.0196, 0.6929], ["O", 0.1958, 0.5418, 0.6751], ["B", 0.0079, 0.7819, 0.9491], ["O", 0.1972, 0.3468, 0.6333], ["O", 0.8105, 0.6515, 0.6348], ["O", 0.0431, 0.5106, 0.6341], ["O", 0.4093, 0.2649, 0.8322], ["O", 0.2319, 0.584, 0.7264], ["B", 0.6071, 0.1436, 0.8491], ["O", 0.6469, 0.2899, 0.963], ["O", 0.4502, 0.4464, 0.9126], ["O", 0.8857, 0.2531, 0.6959], ["O", 0.6323, 0.2588, 0.8324], ["Y", 0.3208, 0.3985, 0.7253], ["O", 0.7157, 0.1378, 0.8641], ["Y", 0.8646, 0.4153, 0.673], ["B", 0.2186, 0.4794, 0.8382], ["O", 0.2843, 0.9537, 0.7284], ["O", 0.542, 0.469, 0.7252], ["B", 0.7627, 0.6681, 0.854], ["O", 0.9584, 0.1054, 0.9234], ["O", 0.6741, 0.8375, 0.9658], ["Y", 0.0689, 0.9663, 0.716], ["O", 0.6309, 0.6832, 0.924], ["Y", 0.4798, 0.1916, 0.6644], ["B", 0.4204, 0.9201, 0.8738], ["B", 0.3144, 0.6676, 0.7507], ["O", 0.4995, 0.0159, 0.6334], ["O", 0.8196, 0.7861, 0.7165], ["B", 0.5697, 0.5328, 0.9351], ["O", 0.168, 0.3643, 0.8182], ["O", 0.2518, 0.9868, 0.6782], ["O", 0.0083, 0.8402, 0.6738], ["O", 0.4221, 0.798, 0.8657], ["B", 0.1033, 0.8946, 0.8294], ["O", 0.5002, 0.5159, 0.9632], ["O", 0.9119, 0.3788, 0.8561], ["B", 0.1372, 0.8869, 0.6607], ["O", 0.8662, 0.1642, 0.6332], ["O", 0.6497, 0.6719, 0.8599], ["Y", 0.7802, 0.7869, 0.6667], ["Y", 0.3591, 0.7998, 0.8158], ["O", 0.8804, 0.7, 0.9644], ["O", 0.3664, 0.9425, 0.8978], ["O", 0.8741, 0.6621, 0.8481], ["O", 0.4612, 0.4763, 0.6343], ["O", 0.9872, 0.0118, 0.9668], ["B", 0.8604, 0.7025, 0.7317], ["B", 0.5361, 0.2993, 0.82], ["O", 0.4694, 0.0221, 0.8495], ["Y", 0.0093, 0.5639, 0.7509], ["B", 0.6123, 0.7793, 0.94], ["B", 0.5423, 0.7177, 0.7792], ["O", 0.3124, 0.149, 0.9643], ["O", 0.1475, 0.3474, 0.9644], ["B", 0.1817, 0.5638, 0.6468], ["O", 0.7182, 0.2971, 0.7642], ["O", 0.9307, 0.0716, 0.6752], ["B", 0.3298, 0.9312, 0.6998], ["O", 0.1435, 0.8281, 0.965], ["O", 0.1396, 0.8051, 0.8201], ["Y", 0.4842, 0.8495, 0.6639], ["O", 0.1616, 0.8387, 0.6345], ["O", 0.4746, 0.9599, 0.9637], ["O", 0.0314, 0.5832, 0.7022], ["O", 0.3094, 0.6571, 0.6319], ["B", 0.0613, 0.3922, 0.9504], ["O", 0.4514, 0.6832, 0.7524], ["O", 0.0344, 0.4344, 0.7871], ["B", 0.4104, 0.3032, 0.909], ["B", 0.7151, 0.4013, 0.7817], ["Y", 0.6963, 0.9082, 0.736], ["B", 0.6541, 0.4595, 0.7158], ["B", 0.601, 0.158, 0.7573], ["O", 0.2849, 0.2039, 0.8961], ["B", 0.1806, 0.6269, 0.6989], ["O", 0.2035, 0.3707, 0.7663], ["O", 0.6567, 0.8359, 0.6332], ["O", 0.3289, 0.1727, 0.632], ["Y", 0.4672, 0.6417, 0.8852], ["Y", 0.2183, 0.2272, 0.8511], ["O", 0.657, 0.3735, 0.6937], ["B", 0.9335, 0.0874, 0.9526], ["O", 0.8568, 0.1461, 0.9657], ["O", 0.8431, 0.5246, 0.7865], ["O", 0.4732, 0.1625, 0.7536], ["O", 0.0144, 0.4763, 0.964], ["B", 0.4387, 0.8282, 0.9521], ["O", 0.6265, 0.831, 0.692], ["O", 0.683, 0.7821, 0.7733], ["O", 0.2532, 0.7154, 0.77], ["B", 0.1331, 0.3888, 0.7881], ["O", 0.9777, 0.0113, 0.6313], ["O", 0.327, 0.3482, 0.677], ["Y", 0.2537, 0.0111, 0.9263]]}, "definitions": "The barrier for holes is the channel's valence edge less the insulator's, and that for electrons is the insulator's conduction edge less the channel's. By our own rule, the glass's valence edge passes over one filled level for every 20 anions, which in oxides usually puts it 0.2 to 0.7 eV under the highest, and with nitrogen can put it further. Its conduction edge passes over up to as many empty levels that are spread over fewer than ten atoms.", "run_times": ["r²SCAN and HSE06 on the channel's crystal (8 atoms): 8 s on 16 vCPUs (Intel Xeon).", "melt, quench and vibrations of the glass with PET-MAD, 6 runs (125 atoms): 1,434 to 1,742 s each on 4 vCPUs (Intel Xeon).", "r²SCAN relaxation of the glass in the DFT code, 6 runs (125 atoms): 213 to 490 s each on 16 vCPUs (AMD EPYC, Intel Xeon).", "levels of the glass in the DFT code, once with HSE06 and twice with dielectric-dependent PBE0, 6 runs (125 atoms): 249 to 910 s each on 16 vCPUs (AMD EPYC, Intel Xeon).", "melt and quench of the insulator on the channel with PET-MAD, 10 runs (290 atoms): 879 to 3,133 s each on 16 vCPUs (AMD EPYC, Intel Xeon).", "r²SCAN relaxation of the stack in the DFT code, 10 runs (386 atoms): 173 to 389 s each on 16 vCPUs (AMD EPYC, Intel Xeon)."]}